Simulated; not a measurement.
{"formula": "ZrNb2Ru3", "space_group": "Cmmm", "property": "electric field gradients and quadrupole couplings", "method": {"name": "r²SCAN", "program": "dft", "known_error": "In our tests on 74 crystals, none a known magnet or with a U, 83 quadrupole couplings lay typically 10% from the measured ones, but small ones can be far off, and in four salts with nearly degenerate d orbitals Fe's Mössbauer splittings were mostly 1.6 to 3 times too large."}, "notes": ["The gradients are for atoms at rest. Vzz is the tensor's principal value of largest size. A coupling is the size of eQVzz/h, for the isotope's tabulated quadrupole moment Q (Stone, IAEA, INDC(NDS)-0833, 2021). A site's number counts its element's sites in the structure's order.", "The gradients are those of the magnetic state, whose order, uneven filling of the orbitals or slight distortion can give a site a gradient or an asymmetry that the structure's symmetry forbids. Where it makes a site's atoms differ, the largest is given. An NQR line leaves out the hyperfine field of that order, which would split it."], "caution": "Some of these results are doubtful; see the notes after them.", "structure": {"cell": {"a": 4.513, "b": 13.569, "c": 3.188}, "sites": [["Zr", "2a", 0, 0, 0], ["Nb", "4i", 0, 0.3295, 0], ["Ru", "2c", 0.5, 0, 0.5], ["Ru", "4j", 0, 0.1676, 0.5]], "relaxed_in": "r²SCAN", "starting_structure": "a calculated one from the Alexandria database"}, "values": {"sites": {"Zr": {"Vzz_1e21_V_per_m2": -1.08, "asymmetry": 0.88, "isotope": "91Zr", "quadrupole_coupling_size_MHz": 4.58, "highest_NQR_line_MHz": 1.24}, "Nb": {"Vzz_1e21_V_per_m2": -0.33, "asymmetry": 0.55, "Vzz_axis": "along b", "isotope": "93Nb", "quadrupole_coupling_size_MHz": 2.53, "highest_NQR_line_MHz": 0.411}, "Ru1": {"Vzz_1e21_V_per_m2": 2.75, "asymmetry": 0.67, "isotope": "101Ru", "quadrupole_coupling_size_MHz": 30.6, "highest_NQR_line_MHz": 8.54}, "Ru2": {"Vzz_1e21_V_per_m2": -1.53, "asymmetry": 0.66, "isotope": "101Ru", "quadrupole_coupling_size_MHz": 17.0, "highest_NQR_line_MHz": 4.75}}}, "ground_state": {"method": "r²SCAN", "program": "dft", "energy_above_hull_meV_per_atom": 74, "magnetic_order": "ferromagnetic"}, "notes_on_the_results": {"notes": ["By Löwdin's projections, Nb's d orbitals hold 4.12 electrons, and dxy + dx²−y² − (dxz + dyz)/2 − dz² is −0.01, with z along the axis of Vzz. These counts move charge from anions to cations, so they compare only between sites with like neighbours, and to about 0.03 electron. A positive imbalance makes Vzz more positive, but uneven p orbitals, which aren't counted, often outweigh it.", "At Zr, Ru1 and Ru2, a coarser mesh of k-points may change the gradient by up to a quarter, or by 0.04 × 10²¹ V/m² where it is small.", "Where the asymmetry is near 1, Vzz's sign and axis say little.", "The remaining notes are on the crystal's structure and ground state.", "DFT often gives a metal weak moments that the real one lacks, so this one's may not be real.", "The ground state leaves out spin–orbit coupling, which is strong on Ru, and can change or remove the moments, and with them the order and any gap."]}, "run_times": {"this_property": ["r²SCAN single point with electric field gradients, 2 runs (6 atoms, spin-polarised): 34 s (1,920 k-points) and 88 s (3,888 k-points) on 16 vCPUs.", "r²SCAN single point (6 atoms, 960 k-points, spin-polarised): 2.2 min on 4 vCPUs (Intel Xeon).", "Together these used 41 vCPU-minutes."]}}